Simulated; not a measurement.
{"fragment": "SiH3", "formula": "SiH3", "face": "TiSi(210)", "about": "Part of a network of reactions for the thermal atomic layer deposition of TiSi on itself. The slab was cut from the crystal at rev-vdW-DF2's lattice (a = 6.520, b = 3.632, c = 4.994 Å), and is 8.2 Å thick, with its lowest 56% of atoms held and Si outermost. In rev-vdW-DF2 it had the lowest surface energy of 38 endings of 9 low-index faces that aren't polar, each in its smallest cell, at chemical potentials midway between those of the film's equilibria with its two neighbouring solids. In rev-vdW-DF2's tests of this slab with Cl, CO and an adatom, a finer k-mesh than the energies' moved an energy of adsorption by up to 0.005 eV (0.3%), a wider cell (where the site was the same) by 0.006 eV (0.4%), and more held layers by 0.03 eV (1.6%), where the percentages are of those energies' mean size.", "method": "Plane-wave PAW DFT. rev-vdW-DF2 made the structures and vibrations, from starts that learned potentials proposed, and r²SCAN+rVV10, optB88-vdW and RPBE are single points on those structures. optB88-vdW is close kin to rev-vdW-DF2, so their agreement shows little, and RPBE has no dispersion, so it binds large fragments too weakly. A star marks what is adsorbed. Each fragment is alone in its cell on a clean face, where a film that grows is crowded and rough. Energies are electronic, with no zero-point energy unless they say so. The slab is Ti32Si32, with its lowest 36 atoms held, in a cell of 0.97 nm² by 25 Å, with a dipole correction. Its k-mesh is 2×2 shifted for structures and 3×3 shifted for energies, which are extrapolated from a Gaussian smearing of 0.2 eV. Each energy had a search for lower electronic states. rev-vdW-DF2's also tested for a magnet, and the other methods have spin only where it found one. Free molecules and solids were relaxed in rev-vdW-DF2 too, in cells and meshes of their own, and each method has one cutoff for them and the slab. Atoms count as bonded within 1.22 times the sum of their covalent radii plus 0.1 Å, and hollows of different stacking aren't told apart. Wavenumbers are with the slab held still, so by the reduced mass the stretch of a bond to one of its atoms is too low, by up to about half where that atom is much the lighter.", "search": "The learned potential PET-MAD relaxed 32 starts, which were made by docking it at random sites. It then tried 16 changes to the lowest. Another learned potential relaxed 96 more starts. DFT relaxed 4 of the proposed structures.", "known_errors": ["Against 9 binding energies of H, O and small molecules on Ru, Rh and Ir, derived from measurements, the mean absolute error was 0.33 eV (29% of the mean size) in rev-vdW-DF2, 0.49 (43%) in r²SCAN+rVV10, 0.33 (29%) in optB88-vdW and 0.29 (25%) in RPBE. In rev-vdW-DF2, all of them were too strong. RPBE's error is mostly that of NH₃ and two alkanes, which it binds too weakly or not at all. In rev-vdW-DF2, 7 differences between them of over 0.2 eV (0.61 on average) were 25% off, and 100% had the right sign. So rev-vdW-DF2 missed our pass mark (0.2 eV and 25%, with differences under 50% off and 85% right in sign). Trends between faces are barely tested. No measured case had a halogen, a precursor or a large ligand, or was on Mo or a compound.", "A random 75 early fragments were searched again, about three times as hard and from another seed. In rev-vdW-DF2 that found a state over 0.1 eV lower (3% of a mean formation energy) in 6 of them, by at most 0.8 eV. The larger ones among them had had about 50 to 65 starts on PET-MAD, where later ones have 112."], "formation_energy_eV": {"reaction": "SiH4(g) → SiH3* + 0.5 H2(g)", "rev-vdW-DF2": -0.96, "r²SCAN+rVV10": -1.01, "optB88-vdW": -0.84, "RPBE": -0.37, "range": "0.64 eV, 81% of their mean size (0.17 eV without RPBE)", "signs": "agree"}, "in_rev-vdW-DF2": {"bonded": "Si to 1 Si and 2 Ti; H to 1 Ti (×2)", "bonds_to_the_slab_Å": {"Si1–Si(s)": [2.33], "Si1–Ti(s)": [2.62, 2.63], "H3–Ti(s)": [2.01], "H4–Ti(s)": [1.95]}, "own_bonds_Å": {"Si1–H2": 1.49, "Si1–H3": 1.58, "Si1–H4": 1.59}, "bader_charge_e": -0.44, "bader_charges_e": {"Si1": 1.49, "H2": -0.62, "H3": -0.66, "H4": -0.65}, "work_function_eV": {"clean": 4.59, "with_it": 4.35}, "d_band_centre_of_the_bonded_atoms_when_clean_eV": 1.05, "largest_move_of_a_slab_atom_Å": 0.18, "wavenumbers_cm-1": "159 193 304 442 477 522 628 1150 1205 1559 1669 2145", "poses_and_their_eV_above_it_on_the_structures_mesh": [["Si to 1 Si and 2 Ti; H to 1 Ti (×2)", 0.0], ["Si to 1 Si and 2 Ti; H to 1 Ti", 0.2], ["Si to 2 Si and 2 Ti; H to 1 Ti", 0.37]], "structure_Å": "Si1 0.00 0.00 1.46; H2 0.45 0.10 2.88; H3 -1.04 -1.18 1.55; H4 -0.49 1.48 1.17; Ti(s) -0.19 1.39 -0.76; Ti(s) -0.82 -1.69 -0.38; Si(s) 1.63 -0.77 -0.03"}, "run_times": ["a search for a fragment's poses with the learned potential PET-MAD (68 atoms): 101 s on 16 vCPUs (AMD EPYC).", "relaxations with a learned potential, and not DFT (68 atoms): 13 s on one shared H100.", "rev-vdW-DF2 relaxation of a slab, 5 runs (64 to 68 atoms): 44 to 93 s each on 16 vCPUs (AMD EPYC, Intel Xeon).", "rev-vdW-DF2 single point on a slab, with a search for lower electronic states, 3 runs (64 to 68 atoms): 60 to 227 s each on 16 vCPUs (AMD EPYC, Intel Xeon).", "r²SCAN+rVV10 single point on a slab, with a search for lower electronic states, 2 runs (64 to 68 atoms): 94 to 346 s each on 16 vCPUs (AMD EPYC, Intel Xeon).", "optB88-vdW single point on a slab, with a search for lower electronic states, 2 runs (64 to 68 atoms): 53 to 72 s each on 16 vCPUs (Intel Xeon).", "RPBE single point on a slab, with a search for lower electronic states, 2 runs (64 to 68 atoms): 25 to 32 s each on 16 vCPUs (AMD EPYC, Intel Xeon).", "rev-vdW-DF2 force constants of an adsorbate by finite differences in the DFT code (68 atoms): 201 s on 16 vCPUs (AMD EPYC)."]}